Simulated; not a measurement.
{"formula": "Cu2ZnGeTe4", "space_group": "I-4", "property": "point defect", "of": {"defect": "Al on Zn's site"}, "method": {"name": "HSE06 supercell at one k-point, with the atoms held where r²SCAN+rVV10 left them after a search in PBEsol, and corrected for its size", "program": "VASP 6.6.1, with our DFT code for the band gap and the permittivities, and pydefect 0.10.1 for the correction", "known_error": "Twenty donors' levels were 0.13 eV from measured ones on average, but the eight deeper than 0.1 eV were 0.3 off and the worst 1.2; those tests had no host whose gap r²SCAN closes."}, "notes": ["Charges from +1 to −1 were calculated, in a supercell of 48 atoms whose images lie 11.2 Å apart. There, at one mean-value k-point, away from Γ, VASP relaxed eight defect structures with PBEsol, and then, with r²SCAN+rVV10, the best at each charge that the defect held. A relaxation stops, often at its first step in the second functional, once it is predicted to gain under 4 meV more in the first or 8 meV in the second, and that gain is counted. One that runs out of steps may have up to 50 meV left. The size correction (after Kumagai and Oba) uses a static permittivity of 14.5 to 14.8 by axis, from our DFT code's perturbation theory with r²SCAN. That functional gives this crystal a direct gap of only 0.22 eV, so the permittivity is a rough one, from a coarse k-mesh that avoids the points of high symmetry.", "Only the nearest neighbours are listed, so longer bonds may be left out.", "The remaining notes are on the crystal's structure and ground state.", "r²SCAN+rVV10 puts Cu's and Ag's filled d levels too high, so such a compound's gap is typically 0.6 to 1.1 eV too narrow, and can close."], "caution": "Some of these results are doubtful; see the notes after them.", "structure": {"cell": {"a": 5.991, "c": 11.923}, "sites": [["Cu", "2a", 0, 0, 0], ["Cu", "2c", 0, 0.5, 0.25], ["Zn", "2b", 0, 0, 0.5], ["Ge", "2d", 0, 0.5, 0.75], ["Te", "8g", 0.239, 0.2491, 0.1236]], "relaxed_in": "r²SCAN+rVV10", "starting_structure": "a calculated one from the Materials Project"}, "values": {"host_band_gap_eV": 0.55, "stable_charges": [1, 0], "further_charges_may_be_stable": true, "transition_levels": [{"charges": "+1/0", "above_valence_band_eV": null, "below_conduction_band_eV": null}]}, "ground_state": {"method": "r²SCAN+rVV10", "program": "our DFT code", "energy_above_hull_meV_per_atom": 11, "magnetic_order": "none"}, "notes_on_the_results": {"notes": ["VASP then ran HSE06 on two of the defect's structures and on the perfect cell, with the atoms held. Those are the states that were stable in r²SCAN or might become so, and the hybrid hasn't tested any other charge. The valence-band top is the perfect cell's highest level, moved by r²SCAN's step from its k-point to the true top, and the gap of 0.5 eV is HSE06's by our DFT code. Spin–orbit coupling is left out, and may narrow that gap by up to a few tenths of an eV.", "As the Fermi level rises through the gap, the defect's charge goes from +1 to 0. (+1/0) isn't settled: at a charge of 0, not every starting structure settled in the search for a distortion that traps its electron. It isn't known whether the defect can turn negative.", "Counting from the valence-band top, the study from r²SCAN+rVV10's energies, in the same gap, has (+1/0) not settled.", "At a charge of +1, it has 4 Te at 2.65 Å, where Zn had 4 Te at 2.62 Å.", "In HSE06 some of the charge is in a band at a charge of 0, so that state is left out.", "These further numbers aren't settled. A state at a charge of 0 isn't counted, since some of the charge is in a band. If it is counted, then by HSE06's own states, at +1 and 0, (+1/0) lies 0.28 eV inside the conduction band. The energy of so spread an electron depends on the cell. At its one k-point, the perfect crystal's lowest empty level lies 0.48 eV above the conduction-band bottom, and the electron gains up to 0.10 eV by exchange with itself.", "In r²SCAN+rVV10 the crystal's bands meet or nearly do, so its step to the valence-band top is rough."]}, "run_times": {"this_property": ["Our DFT code, r²SCAN single point, 2 runs (8 atoms): 10 s (4×4×4 k-mesh) and 24 s (432 k-points) on 4 vCPUs (AMD EPYC).", "Our DFT code, r²SCAN single point with band energies (8 atoms, 200 k-points, bands at 162 k-points): 18 s on 16 vCPUs (AMD EPYC).", "Our DFT code, r²SCAN single point with band energies, 3 runs (8 atoms): from 11 s (5×5×5 k-mesh, bands at 4 k-points) to 15 s (200 k-points, bands at 3 k-points) on 4 vCPUs (AMD EPYC), summing to 41 s.", "Our DFT code, HSE06 single point with band energies, 2 runs (8 atoms, 75 k-points, bands at 3 k-points): 68 to 72 s each on 16 vCPUs (AMD EPYC).", "Our DFT code, HSE06 single point (8 atoms, 75 k-points): 43 s on 16 vCPUs (AMD EPYC).", "Our DFT code, r²SCAN DFPT permittivity and Born charges with their ground state (8 atoms, 4×4×4 k-mesh): 3.2 min on 16 vCPUs (AMD EPYC).", "Our DFT code, r²SCAN DFPT Γ-point phonons with their ground state (8 atoms, 4×4×4 k-mesh): 11 min on 16 vCPUs (AMD EPYC).", "pydefect, finite-size charge corrections, 8 runs: 2 to 3 s each on 4 vCPUs (AMD EPYC), summing to 17 s.", "Its runs, timed or not, include those on the perfect crystal, and the semilocal search for the defect's structures."]}}